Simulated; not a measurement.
{"material": "amorphous Pr₀.₉Hf₀.₁O₁.₅₅ on InGaAs₂", "family": "amorphous insulators on silicon, germanium and other cubic channels", "design": {"channel": "InGaAs2", "host": "Pr", "guest": "Hf", "share": 0.1, "nitrogen": 0}, "what": "one periodic stack of amorphous Pr₀.₉Hf₀.₁O₁.₅₅ and InGaAs₂(001), with two interfaces", "formula": "Ga24Hf5In24Pr46As40O91", "method": "A stack is periodic, with two abrupt interfaces on InGaAs₂(001), and has no native oxide, interlayer, hydrogen or fixed charge. Both of the channel's faces end in Ga and In. The insulator has just enough extra anions to take the electrons of the faces' cut bonds. The channel is an unstrained, ordered cell of eight atoms, and not a random alloy. The insulator was melted and quenched between the faces by the learned potential PET-MAD, with every mass set to 25 u, under restraints that keep the channel whole, its back bonds free of anions, the anions apart and the film unpolarised. Then r²SCAN relaxed it for up to about eight steps at one k-point, with the channel's inner planes held, and lined up the two sides by the potentials at their atoms. The insulator's edges are medians over 6 cells of the glass alone, which PET-MAD quenched and r²SCAN relaxed. They are from PBE0 with 1/ε∞ of exact exchange, in one snapshot of PET-MAD's zero-point and 300 K vibrations. The channel's edges are HSE06's at r²SCAN's lattice, with the valence edge raised as spin–orbit coupling raises r²SCAN's. The code is our DFT code, but for the channel's lattice and spin–orbit shift and the glass's ε∞, which are VASP's.", "check_against_measurements": {"summary": "This method failed its check, against internal photoemission from one group on 12 channels and photoemission from seven groups on silicon. Between channels, a change in the insulator's conduction edge over the channel's valence edge was 0.68 eV off (root mean square), where 0.5 was allowed and predicting no change gives 0.70. A change of insulator was 0.69 eV off for electrons, against 0.64, and 0.87 for holes, against 0.92. Without silica, both were about twice as far off as predicting no change. Against internal photoemission, the conduction edges of insulators other than silica lay 0.5 eV too low on silicon, on average, and 0.5 eV too high on germanium. Barriers for holes were 0.7 eV too high on average, and Al₂O₃'s and HfO₂'s on silicon 0.9 to 2.3 eV too high. Nine of the alloy channels weren't compared, SiGe among them. The channel's gap, which the barrier for electrons subtracts, is unchecked, as are the density, the permittivity and the bonds.", "properties": {}}, "known_limit": "Where our DFT code holds a lanthanide's 4f shell in the core, it uses pslibrary's PAW files with an added f projector. That projector was set by agreement with VASP, so a repeat in VASP isn't wholly independent.", "caveats": ["The potential feels no long-range field, and it sets where the ions near the interface end up, and so the interface's dipole. Melting eight pairs again in r²SCAN moved their mean barriers by up to 0.7 eV, and the standard errors leave that out.", "A stack has a gap if r²SCAN gives it over 0.3 eV at its one k-point. The others are averaged in, and the mean is unsound if they are the majority.", "The learned potential treated Pr as La. DFT has Pr with its 4f shell in the core, so the edges leave out any 4f levels.", "By our own rule, a cell is partly crystallised if its cations' strongest Bragg peak is over half a perfect crystal's. Glassy ones have 0.15 to 0.4 of it, and some lie between.", "The hybrid's gaps of these glasses can miss those of real films by about 2 eV either way. Silica's is 9.9 eV against a measured 8.9 (Afanas'ev and Stesmans, 2000)."], "this_stack": {"electron_barrier_ev": 2.327, "hole_barrier_ev": 1.996, "r2scan_gap_at_one_k_point_ev": 1.549}, "mean_of_all_stacks": {"electron_barrier_ev": 2.492, "hole_barrier_ev": 1.83, "percent_with_a_gap": 100.0}, "partly_crystallised": false, "strongest_bragg_peak_of_the_cations": 0.265, "mean_atom_of_the_channel_faces": {"bonds_to_insulator_anions": 2.062, "bonds_to_insulator_cations": 0.0, "bonds_along_the_face": 0.0, "share_with_under_four_bonds": 0.0}, "largest_force_left_ev_angstrom": 0.102, "quench_ps": 13.8, "structure_from_learned_potential": {"lattice_angstrom": [[11.782, 0.0, 0.0], [0.0, 11.782, 0.0], [0.0, 0.0, 34.587]], "sites_fractional": [["Ga", 0.9974, 0.0261, 0.4336], ["In", 0.23, 0.2296, 0.4199], ["Ga", 0.9985, 0.518, 0.4218], ["In", 0.2229, 0.7414, 0.4254], ["Ga", 0.5025, 0.0176, 0.4307], ["In", 0.7834, 0.3077, 0.4324], ["Ga", 0.5168, 0.5341, 0.4182], ["In", 0.7518, 0.7402, 0.4228], ["As", 0.1145, 0.3804, 0.3825], ["As", 0.3909, 0.1283, 0.3829], ["As", 0.1028, 0.887, 0.3874], ["As", 0.3784, 0.6414, 0.3809], ["As", 0.6186, 0.3797, 0.3843], ["As", 0.8809, 0.1437, 0.389], ["As", 0.6167, 0.8836, 0.3875], ["As", 0.8853, 0.6295, 0.3775], ["Ga", 0.9995, 0.2519, 0.341], ["In", 0.2498, 0.9988, 0.3418], ["Ga", 0.004, 0.7568, 0.3395], ["In", 0.253, 0.5018, 0.3397], ["Ga", 0.5032, 0.254, 0.34], ["In", 0.753, 0.0071, 0.3434], ["Ga", 0.5052, 0.7585, 0.3405], ["In", 0.7487, 0.4988, 0.3385], ["As", 0.1151, 0.125, 0.2981], ["As", 0.385, 0.375, 0.2981], ["As", 0.1151, 0.625, 0.2981], ["As", 0.385, 0.875, 0.2981], ["As", 0.6151, 0.125, 0.2981], ["As", 0.885, 0.375, 0.2981], ["As", 0.6151, 0.625, 0.2981], ["As", 0.885, 0.875, 0.2981], ["Ga", 0.0, 0.0, 0.2555], ["In", 0.25, 0.25, 0.2555], ["Ga", 0.0, 0.5, 0.2555], ["In", 0.25, 0.75, 0.2555], ["Ga", 0.5, 0.0, 0.2555], ["In", 0.75, 0.25, 0.2555], ["Ga", 0.5, 0.5, 0.2555], ["In", 0.75, 0.75, 0.2555], ["As", 0.1151, 0.375, 0.2129], ["As", 0.385, 0.125, 0.2129], ["As", 0.1151, 0.875, 0.2129], ["As", 0.385, 0.625, 0.2129], ["As", 0.6151, 0.375, 0.2129], ["As", 0.885, 0.125, 0.2129], ["As", 0.6151, 0.875, 0.2129], ["As", 0.885, 0.625, 0.2129], ["Ga", 0.0, 0.25, 0.1703], ["In", 0.25, 0.0, 0.1703], ["Ga", 0.0, 0.75, 0.1703], ["In", 0.25, 0.5, 0.1703], ["Ga", 0.5, 0.25, 0.1703], ["In", 0.75, 0.0, 0.1703], ["Ga", 0.5, 0.75, 0.1703], ["In", 0.75, 0.5, 0.1703], ["As", 0.1151, 0.125, 0.1277], ["As", 0.385, 0.375, 0.1277], ["As", 0.1151, 0.625, 0.1277], ["As", 0.385, 0.875, 0.1277], ["As", 0.6151, 0.125, 0.1277], ["As", 0.885, 0.375, 0.1277], ["As", 0.6151, 0.625, 0.1277], ["As", 0.885, 0.875, 0.1277], ["Ga", 0.0033, 0.9997, 0.0862], ["In", 0.2548, 0.2438, 0.0851], ["Ga", 0.0006, 0.5011, 0.0874], ["In", 0.2589, 0.7442, 0.085], ["Ga", 0.5079, 0.9908, 0.0849], ["In", 0.7534, 0.2491, 0.0847], ["Ga", 0.5047, 0.5007, 0.0844], ["In", 0.7444, 0.7564, 0.0836], ["As", 0.1252, 0.3834, 0.0465], ["As", 0.3875, 0.1114, 0.0415], ["As", 0.1259, 0.8762, 0.0434], ["As", 0.3996, 0.6275, 0.0385], ["As", 0.6258, 0.383, 0.0406], ["As", 0.8996, 0.1275, 0.042], ["As", 0.6087, 0.87, 0.0369], ["As", 0.8879, 0.6246, 0.0446], ["Ga", 0.0155, 0.2671, 0.003], ["In", 0.29, 0.952, 0.9977], ["Ga", 0.0163, 0.7391, 0.0049], ["In", 0.236, 0.5231, 0.0025], ["Ga", 0.5127, 0.2411, 0.0062], ["In", 0.7292, 0.0324, 0.0066], ["Ga", 0.4881, 0.7176, 0.9781], ["In", 0.7978, 0.4727, 0.9989], ["O", 0.9916, 0.384, 0.8789], ["Pr", 0.2585, 0.5047, 0.4799], ["O", 0.2635, 0.5159, 0.8053], ["O", 0.6126, 0.6383, 0.4428], ["Pr", 0.0758, 0.043, 0.8393], ["O", 0.0846, 0.7849, 0.7162], ["Pr", 0.7934, 0.8405, 0.9233], ["Pr", 0.8821, 0.6838, 0.5926], ["Pr", 0.1949, 0.7652, 0.9264], ["O", 0.3112, 0.5193, 0.6195], ["O", 0.6313, 0.3404, 0.7349], ["O", 0.7052, 0.2128, 0.8539], ["O", 0.0803, 0.0, 0.6017], ["O", 0.1009, 0.4448, 0.5171], ["Pr", 0.2481, 0.3247, 0.8297], ["O", 0.1845, 0.1749, 0.8726], ["Hf", 0.7182, 0.1221, 0.6293], ["O", 0.5188, 0.4947, 0.6627], ["O", 0.6041, 0.7693, 0.9429], ["Hf", 0.1882, 0.1463, 0.6038], ["O", 0.0992, 0.1885, 0.9666], ["O", 0.4428, 0.1439, 0.5141], ["O", 0.3452, 0.787, 0.767], ["O", 0.2045, 0.0774, 0.6605], ["Pr", 0.721, 0.0264, 0.5021], ["Pr", 0.3773, 0.6749, 0.8231], ["Pr", 0.568, 0.3692, 0.8415], ["Pr", 0.7529, 0.01, 0.8246], ["Pr", 0.9787, 0.7445, 0.8432], ["O", 0.5477, 0.3516, 0.5446], ["O", 0.4542, 0.0766, 0.9136], ["Pr", 0.3539, 0.677, 0.6596], ["Pr", 0.7223, 0.5538, 0.5], ["O", 0.0142, 0.5451, 0.629], ["Pr", 0.5079, 0.1911, 0.753], ["Pr", 0.2703, 0.0623, 0.5041], ["O", 0.3756, 0.8235, 0.9645], ["O", 0.1231, 0.306, 0.6208], ["O", 0.5825, 0.3915, 0.9104], ["O", 0.6632, 0.962, 0.8844], ["Pr", 0.6414, 0.1502, 0.9158], ["O", 0.0795, 0.6902, 0.558], ["O", 0.4193, 0.2948, 0.9668], ["Pr", 0.4794, 0.8901, 0.9018], ["O", 0.2708, 0.2863, 0.4748], ["O", 0.7014, 0.106, 0.5665], ["Pr", 0.2012, 0.9121, 0.755], ["O", 0.4046, 0.7615, 0.5978], ["O", 0.9135, 0.4202, 0.4519], ["O", 0.1157, 0.118, 0.4518], ["Pr", 0.0412, 0.283, 0.4944], ["Pr", 0.6987, 0.6626, 0.8128], ["Pr", 0.4845, 0.7632, 0.4843], ["Hf", 0.0659, 0.6538, 0.6722], ["O", 0.1867, 0.0959, 0.7857], ["O", 0.5501, 0.7871, 0.8095], ["Pr", 0.0751, 0.2021, 0.7445], ["O", 0.8275, 0.7064, 0.4755], ["O", 0.6606, 0.1671, 0.6834], ["Hf", 0.4137, 0.4264, 0.9318], ["O", 0.1743, 0.7657, 0.6409], ["Pr", 0.7603, 0.3126, 0.559], ["O", 0.9935, 0.0209, 0.7237], ["Pr", 0.2772, 0.1728, 0.9284], ["O", 0.8805, 0.1937, 0.5187], ["O", 0.915, 0.1242, 0.8084], ["O", 0.8943, 0.2725, 0.7193], ["O", 0.9672, 0.8275, 0.9638], ["O", 0.5671, 0.6447, 0.5315], ["O", 0.4281, 0.2837, 0.8033], ["Pr", 0.8898, 0.3163, 0.8331], ["O", 0.7024, 0.3477, 0.484], ["O", 0.8175, 0.5574, 0.9461], ["O", 0.1058, 0.8654, 0.8101], ["O", 0.3668, 0.354, 0.8829], ["O", 0.7851, 0.7024, 0.873], ["O", 0.5479, 0.5688, 0.8479], ["Pr", 0.9697, 0.0289, 0.5483], ["O", 0.2122, 0.5762, 0.6938], ["O", 0.1279, 0.9195, 0.5224], ["O", 0.4735, 0.583, 0.9468], ["O", 0.0725, 0.6572, 0.893], ["Pr", 0.0168, 0.4928, 0.9289], ["O", 0.8471, 0.2393, 0.6168], ["O", 0.2034, 0.9748, 0.9429], ["Pr", 0.6635, 0.6343, 0.674], ["O", 0.8304, 0.023, 0.6579], ["Pr", 0.8043, 0.0976, 0.7226], ["O", 0.2955, 0.7127, 0.4785], ["Pr", 0.955, 0.3626, 0.6579], ["O", 0.9268, 0.7566, 0.6576], ["Pr", 0.5186, 0.8628, 0.7484], ["Pr", 0.5789, 0.8451, 0.5862], ["Pr", 0.1209, 0.5167, 0.7571], ["Pr", 0.0026, 0.0209, 0.9512], ["O", 0.3192, 0.5239, 0.5402], ["Pr", 0.4864, 0.1717, 0.5757], ["Pr", 0.7983, 0.4448, 0.743], ["O", 0.9183, 0.9657, 0.4745], ["O", 0.3074, 0.0346, 0.576], ["Pr", 0.5072, 0.291, 0.4789], ["O", 0.5635, 0.0238, 0.6233], ["O", 0.1332, 0.3524, 0.7073], ["O", 0.4013, 0.9418, 0.4611], ["O", 0.7314, 0.6429, 0.7407], ["O", 0.9576, 0.9353, 0.886], ["O", 0.7446, 0.4466, 0.8104], ["O", 0.6252, 0.1589, 0.9829], ["Pr", 0.4751, 0.5219, 0.5741], ["O", 0.6117, 0.1064, 0.4546], ["O", 0.7495, 0.4417, 0.675], ["Pr", 0.6546, 0.5793, 0.912], ["O", 0.3404, 0.2257, 0.6179], ["O", 0.451, 0.4758, 0.4615], ["O", 0.1215, 0.646, 0.9789], ["O", 0.8865, 0.8452, 0.5514], ["O", 0.0625, 0.3485, 0.7913], ["O", 0.4075, 0.0188, 0.7287], ["O", 0.3317, 0.7789, 0.8779], ["O", 0.127, 0.168, 0.5462], ["Pr", 0.2157, 0.8396, 0.5793], ["Pr", 0.283, 0.3743, 0.6646], ["O", 0.8136, 0.5105, 0.5569], ["O", 0.0976, 0.6164, 0.4465], ["Pr", 0.0233, 0.9402, 0.6635], ["O", 0.7976, 0.0275, 0.9493], ["O", 0.5175, 0.7602, 0.6896], ["O", 0.6499, 0.0432, 0.7671], ["O", 0.618, 0.2766, 0.62], ["O", 0.9676, 0.6286, 0.7885], ["Pr", 0.9045, 0.7526, 0.7428], ["Hf", 0.6016, 0.344, 0.6747], ["Pr", 0.149, 0.5039, 0.5774], ["O", 0.5951, 0.8935, 0.521], ["Pr", 0.0044, 0.7712, 0.5], ["O", 0.2473, 0.4622, 0.9457], ["O", 0.9676, 0.5597, 0.7106], ["O", 0.8246, 0.8362, 0.799], ["Pr", 0.4021, 0.0756, 0.6651], ["O", 0.9213, 0.3633, 0.9766], ["O", 0.4416, 0.2618, 0.6916], ["O", 0.6911, 0.7096, 0.6135]]}, "structure_after_r2scan": {"lattice_angstrom": [[11.782, 0.0, 0.0], [0.0, 11.782, 0.0], [0.0, 0.0, 34.587]], "sites_fractional": [["Ga", 0.9847, 0.0115, 0.4339], ["In", 0.2174, 0.2195, 0.4208], ["Ga", 0.9915, 0.5052, 0.4222], ["In", 0.2156, 0.7327, 0.428], ["Ga", 0.4902, 0.0106, 0.4317], ["In", 0.7717, 0.2984, 0.4334], ["Ga", 0.5034, 0.5236, 0.4181], ["In", 0.7409, 0.7263, 0.4259], ["As", 0.1119, 0.3751, 0.3816], ["As", 0.3843, 0.1257, 0.3835], ["As", 0.0977, 0.8781, 0.3881], ["As", 0.3726, 0.6409, 0.3809], ["As", 0.6144, 0.3758, 0.3839], ["As", 0.8752, 0.1385, 0.3891], ["As", 0.6129, 0.877, 0.3891], ["As", 0.8799, 0.6258, 0.3792], ["Ga", 0.9953, 0.2479, 0.3413], ["In", 0.2455, 0.9942, 0.3429], ["Ga", 0.9995, 0.7518, 0.3404], ["In", 0.2508, 0.4991, 0.3402], ["Ga", 0.4996, 0.2511, 0.3406], ["In", 0.7491, 0.0023, 0.3445], ["Ga", 0.5027, 0.756, 0.3413], ["In", 0.7462, 0.496, 0.3392], ["As", 0.1151, 0.125, 0.2981], ["As", 0.385, 0.375, 0.2981], ["As", 0.1151, 0.625, 0.2981], ["As", 0.385, 0.875, 0.2981], ["As", 0.6151, 0.125, 0.2981], ["As", 0.885, 0.375, 0.2981], ["As", 0.6151, 0.625, 0.2981], ["As", 0.885, 0.875, 0.2981], ["Ga", 0.0, 0.0, 0.2555], ["In", 0.25, 0.25, 0.2555], ["Ga", 0.0, 0.5, 0.2555], ["In", 0.25, 0.75, 0.2555], ["Ga", 0.5, 0.0, 0.2555], ["In", 0.75, 0.25, 0.2555], ["Ga", 0.5, 0.5, 0.2555], ["In", 0.75, 0.75, 0.2555], ["As", 0.1151, 0.375, 0.2129], ["As", 0.385, 0.125, 0.2129], ["As", 0.1151, 0.875, 0.2129], ["As", 0.385, 0.625, 0.2129], ["As", 0.6151, 0.375, 0.2129], ["As", 0.885, 0.125, 0.2129], ["As", 0.6151, 0.875, 0.2129], ["As", 0.885, 0.625, 0.2129], ["Ga", 0.0, 0.25, 0.1703], ["In", 0.25, 0.0, 0.1703], ["Ga", 0.0, 0.75, 0.1703], ["In", 0.25, 0.5, 0.1703], ["Ga", 0.5, 0.25, 0.1703], ["In", 0.75, 0.0, 0.1703], ["Ga", 0.5, 0.75, 0.1703], ["In", 0.75, 0.5, 0.1703], ["As", 0.1151, 0.125, 0.1277], ["As", 0.385, 0.375, 0.1277], ["As", 0.1151, 0.625, 0.1277], ["As", 0.385, 0.875, 0.1277], ["As", 0.6151, 0.125, 0.1277], ["As", 0.885, 0.375, 0.1277], ["As", 0.6151, 0.625, 0.1277], ["As", 0.885, 0.875, 0.1277], ["Ga", 0.0018, 0.0003, 0.0855], ["In", 0.2562, 0.242, 0.0844], ["Ga", 0.0015, 0.4994, 0.0864], ["In", 0.2574, 0.745, 0.0846], ["Ga", 0.5066, 0.9904, 0.0838], ["In", 0.7506, 0.2507, 0.084], ["Ga", 0.5036, 0.4996, 0.0836], ["In", 0.744, 0.7566, 0.0831], ["As", 0.1235, 0.378, 0.0456], ["As", 0.3804, 0.1029, 0.0403], ["As", 0.1201, 0.8731, 0.0438], ["As", 0.3937, 0.6234, 0.0383], ["As", 0.6189, 0.3791, 0.039], ["As", 0.894, 0.1262, 0.0418], ["As", 0.6071, 0.8687, 0.0364], ["As", 0.8846, 0.6216, 0.0447], ["Ga", 0.0136, 0.2586, 0.0018], ["In", 0.2805, 0.9406, 0.9953], ["Ga", 0.008, 0.7399, 0.0043], ["In", 0.2277, 0.5222, 0.001], ["Ga", 0.5025, 0.2341, 0.0045], ["In", 0.7249, 0.0321, 0.0045], ["Ga", 0.4788, 0.7026, 0.9763], ["In", 0.7932, 0.4707, 0.9988], ["O", 0.9597, 0.367, 0.8823], ["Pr", 0.2409, 0.4891, 0.4819], ["O", 0.2541, 0.4902, 0.8041], ["O", 0.5965, 0.6278, 0.4449], ["Pr", 0.0577, 0.0268, 0.835], ["O", 0.0696, 0.7712, 0.7151], ["Pr", 0.7826, 0.824, 0.9219], ["Pr", 0.8676, 0.6636, 0.5937], ["Pr", 0.1869, 0.7536, 0.9245], ["O", 0.2925, 0.4954, 0.6205], ["O", 0.609, 0.3232, 0.7333], ["O", 0.6936, 0.1977, 0.8531], ["O", 0.0639, 0.9769, 0.6011], ["O", 0.0813, 0.4272, 0.5175], ["Pr", 0.2388, 0.296, 0.8272], ["O", 0.1639, 0.1504, 0.8713], ["Hf", 0.6982, 0.1031, 0.6284], ["O", 0.5013, 0.4788, 0.6587], ["O", 0.5949, 0.7527, 0.941], ["Hf", 0.1726, 0.1225, 0.6025], ["O", 0.0919, 0.1757, 0.9656], ["O", 0.4238, 0.1307, 0.5123], ["O", 0.3282, 0.7681, 0.7667], ["O", 0.1905, 0.0507, 0.6588], ["Pr", 0.7063, 0.0178, 0.5019], ["Pr", 0.3664, 0.6531, 0.8213], ["Pr", 0.5598, 0.3508, 0.8392], ["Pr", 0.7374, 0.9907, 0.8223], ["Pr", 0.9637, 0.7312, 0.8417], ["O", 0.5356, 0.338, 0.5452], ["O", 0.4418, 0.0573, 0.9141], ["Pr", 0.3355, 0.6524, 0.6599], ["Pr", 0.6991, 0.5421, 0.5041], ["O", 0.9972, 0.5248, 0.6297], ["Pr", 0.4917, 0.1684, 0.7507], ["Pr", 0.2532, 0.0448, 0.5037], ["O", 0.3685, 0.8114, 0.9629], ["O", 0.1056, 0.284, 0.6197], ["O", 0.563, 0.375, 0.9079], ["O", 0.6519, 0.9442, 0.8829], ["Pr", 0.6293, 0.1282, 0.9135], ["O", 0.0661, 0.6667, 0.5591], ["O", 0.3992, 0.2861, 0.9673], ["Pr", 0.4705, 0.87, 0.9007], ["O", 0.248, 0.2756, 0.4758], ["O", 0.6781, 0.0933, 0.5657], ["Pr", 0.1876, 0.8952, 0.7535], ["O", 0.3833, 0.7398, 0.5986], ["O", 0.9144, 0.3957, 0.4498], ["O", 0.1036, 0.1038, 0.4521], ["Pr", 0.026, 0.2625, 0.495], ["Pr", 0.6862, 0.6451, 0.8114], ["Pr", 0.4729, 0.7511, 0.4836], ["Hf", 0.0503, 0.6328, 0.6729], ["O", 0.1743, 0.0828, 0.7833], ["O", 0.5364, 0.7664, 0.8078], ["Pr", 0.0504, 0.1832, 0.7442], ["O", 0.8158, 0.68, 0.4774], ["O", 0.636, 0.1471, 0.682], ["Hf", 0.3986, 0.4118, 0.9301], ["O", 0.1557, 0.7429, 0.641], ["Pr", 0.7421, 0.2956, 0.5603], ["O", 0.9738, 0.0046, 0.7222], ["Pr", 0.2676, 0.1567, 0.9255], ["O", 0.861, 0.1724, 0.5192], ["O", 0.8964, 0.1068, 0.8057], ["O", 0.8714, 0.255, 0.7197], ["O", 0.9496, 0.8283, 0.9649], ["O", 0.5457, 0.6349, 0.5346], ["O", 0.4204, 0.2557, 0.8039], ["Pr", 0.8733, 0.2994, 0.8319], ["O", 0.6908, 0.3441, 0.4845], ["O", 0.8063, 0.5524, 0.9457], ["O", 0.093, 0.8496, 0.8096], ["O", 0.3382, 0.3279, 0.885], ["O", 0.7702, 0.6869, 0.8721], ["O", 0.5375, 0.5509, 0.8471], ["Pr", 0.9599, 0.0041, 0.5455], ["O", 0.1933, 0.5537, 0.6953], ["O", 0.1148, 0.8959, 0.5201], ["O", 0.4671, 0.5648, 0.9479], ["O", 0.0542, 0.6507, 0.8934], ["Pr", 0.0057, 0.4855, 0.9278], ["O", 0.8268, 0.222, 0.618], ["O", 0.1904, 0.9574, 0.9414], ["Pr", 0.6457, 0.6155, 0.6731], ["O", 0.8091, 0.0016, 0.6568], ["Pr", 0.7853, 0.0787, 0.7204], ["O", 0.2844, 0.6979, 0.481], ["Pr", 0.9392, 0.345, 0.6581], ["O", 0.9072, 0.7344, 0.6595], ["Pr", 0.4997, 0.8411, 0.7471], ["Pr", 0.5579, 0.8198, 0.5846], ["Pr", 0.1048, 0.4929, 0.7578], ["Pr", 0.9901, 0.0136, 0.9441], ["O", 0.3025, 0.5004, 0.5417], ["Pr", 0.4699, 0.1496, 0.5744], ["Pr", 0.7775, 0.4266, 0.7409], ["O", 0.9014, 0.9495, 0.4736], ["O", 0.2914, 0.0126, 0.5738], ["Pr", 0.4954, 0.2814, 0.4809], ["O", 0.5414, 0.0028, 0.6209], ["O", 0.1081, 0.3294, 0.7056], ["O", 0.3866, 0.9283, 0.4593], ["O", 0.7155, 0.6262, 0.7397], ["O", 0.9407, 0.9224, 0.8832], ["O", 0.7312, 0.4273, 0.8089], ["O", 0.618, 0.1574, 0.9811], ["Pr", 0.4572, 0.5026, 0.5771], ["O", 0.5976, 0.1037, 0.4551], ["O", 0.7291, 0.4239, 0.6737], ["Pr", 0.6402, 0.5627, 0.9105], ["O", 0.3237, 0.2033, 0.617], ["O", 0.4279, 0.456, 0.4576], ["O", 0.1146, 0.6477, 0.9794], ["O", 0.8768, 0.8218, 0.5518], ["O", 0.0478, 0.3263, 0.7923], ["O", 0.39, 0.9972, 0.728], ["O", 0.3258, 0.7547, 0.8769], ["O", 0.112, 0.1459, 0.545], ["Pr", 0.1987, 0.8187, 0.5797], ["Pr", 0.2606, 0.3483, 0.6634], ["O", 0.794, 0.4947, 0.5597], ["O", 0.0882, 0.6052, 0.4481], ["Pr", 0.0028, 0.9172, 0.6628], ["O", 0.7851, 0.0195, 0.947], ["O", 0.4971, 0.7345, 0.6905], ["O", 0.6344, 0.0227, 0.7651], ["O", 0.5981, 0.2588, 0.6187], ["O", 0.9593, 0.6088, 0.7891], ["Pr", 0.8917, 0.7295, 0.7424], ["Hf", 0.5813, 0.327, 0.6732], ["Pr", 0.1321, 0.4817, 0.578], ["O", 0.5803, 0.8799, 0.5203], ["Pr", 0.9946, 0.7431, 0.5018], ["O", 0.2348, 0.4682, 0.9438], ["O", 0.9497, 0.5399, 0.7115], ["O", 0.8111, 0.8169, 0.7983], ["Pr", 0.3873, 0.0583, 0.6642], ["O", 0.9223, 0.3651, 0.9789], ["O", 0.4193, 0.2443, 0.6909], ["O", 0.6768, 0.6936, 0.6136]]}, "definitions": "The barrier for holes is the channel's valence edge less the insulator's, and that for electrons is the insulator's conduction edge less the channel's. By our own rule, the glass's valence edge passes over one filled level for every 20 anions, which in oxides usually puts it 0.2 to 0.7 eV under the highest, and with nitrogen can put it further. Its conduction edge passes over up to as many empty levels that are spread over fewer than ten atoms.", "run_times": ["r²SCAN and HSE06 on the channel's crystal in our DFT code (8 atoms): 279 s on 16 vCPUs (AMD EPYC).", "melt, quench and vibrations of the glass with PET-MAD, 6 runs (97 atoms): 2,466 to 2,612 s each on 4 vCPUs (AMD EPYC).", "r²SCAN relaxation of the glass in our DFT code, 6 runs (97 atoms): 261 to 1,078 s each on 16 vCPUs (AMD EPYC, Intel Xeon).", "levels of the glass in our DFT code, once with HSE06 and twice with dielectric-dependent PBE0, 6 runs (97 atoms): 232 to 570 s each on 16 vCPUs (AMD EPYC, Intel Xeon).", "melt and quench of the insulator on the channel with PET-MAD, 10 runs (230 atoms): 628 to 1,775 s each on 16 vCPUs (AMD EPYC, Intel Xeon).", "r²SCAN relaxation of the stack in our DFT code, 10 runs (230 atoms): 394 to 1,621 s each on 16 vCPUs (AMD EPYC, Intel Xeon)."]}